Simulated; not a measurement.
{"formula": "LiMoS2", "space_group": "P-1", "property": "relaxed structure and formation energy", "method": {"name": "r²SCAN", "program": "dft", "known_error": "On compounds other than oxides and halides in our tests, it missed measured formation enthalpies by 0.06 eV per atom and volumes by 1.6% on average. Its competing phases and elements may have used any of our builds. Put on one zero, their energies agreed within 0.13 meV per atom in nine of ten, but about one magnetic run in fifty ended in another state."}, "notes": ["A learned potential took the relaxation's first steps, and DFT finished it. No distortion of lower symmetry was looked for, except any that an order of spins or orbitals brings, so the crystal may be unstable against one.", "The hull is built from a list of measured and predicted phases of these elements, in the same method. Most of those were relaxed by a learned potential and then loosely by DFT, which in a few left the potential's cell as it was.", "In our tests the cohesive energies of 22 transition metals missed by 0.4 eV per atom on average, and a compound carries its elements' errors in proportion.", "A label such as Li1 counts that element's sites, in the structure's order.", "The formation energy is relative to bcc Li, bcc Mo and orthorhombic S₈.", "The gap in r²SCAN is typically 20 to 30% too narrow, by our tests."], "structure": {"cell": {"a": 6.261, "b": 6.646, "c": 6.774, "alpha": 61.05, "beta": 89.86, "gamma": 89.76}, "sites": [["Li", "2i", 0.0093, 0.4816, 0.2904], ["Li", "2i", 0.0209, 0.9903, 0.2596], ["Mo", "2i", 0.4965, 0.942, 0.808], ["Mo", "2i", 0.4999, 0.508, 0.7911], ["S", "2i", 0.2272, 0.6558, 0.931], ["S", "2i", 0.2545, 0.1817, 0.8958], ["S", "2i", 0.2804, 0.1535, 0.4294], ["S", "2i", 0.3, 0.678, 0.4091]], "relaxed_in": "r²SCAN", "before_relaxation": {"source": "a calculated one from the Materials Project", "space_group": "P-1", "cell": {"a": 6.277, "b": 6.672, "c": 6.802, "alpha": 61.09, "beta": 89.9, "gamma": 89.8}, "sites": [["Li", "2i", 0.0099, 0.4819, 0.2902], ["Li", "2i", 0.0209, 0.9908, 0.2601], ["Mo", "2i", 0.4961, 0.943, 0.8078], ["Mo", "2i", 0.4997, 0.5083, 0.7898], ["S", "2i", 0.2268, 0.6551, 0.9314], ["S", "2i", 0.2536, 0.1822, 0.8952], ["S", "2i", 0.2816, 0.1521, 0.4311], ["S", "2i", 0.3017, 0.6778, 0.4093]]}}, "values": {"formation_energy_eV_per_atom": -1.139, "energy_above_hull_meV_per_atom": 12, "cohesive_energy_eV_per_atom": 4.42, "band_gap_eV": 1.17, "gap_is_direct": false, "least_direct_gap_eV": 1.19, "density_g_per_cm3": 4.5, "volume_Å3_per_atom": 15.41, "magnetic_order": "none", "dimensions_of_bonding": 3, "is_polar": false, "nearest_neighbours_Å": {"Mo–S": 2.35, "Li–S": 2.52}, "neighbours": {"Li1 and Li2": "6 S at 2.52 to 2.64 Å [LiS₆ octahedron, angles 78 to 111°]", "Mo1": "6 S at 2.35 to 2.63 Å, 3 Mo (1 at 2.91, 1 at 2.94 and 1 at 3.05 Å) and 1 Li at 3.06 Å [MoS₆ octahedron, uneven bonds, angles 78 to 106°]", "Mo2": "6 S at 2.38 to 2.59 Å and 3 Mo (1 at 2.78, 1 at 2.91 and 1 at 2.94 Å) [MoS₆ octahedron, angles 78 to 108°]", "S1": "3 Mo at 2.38 Å and 3 Li (1 at 2.53, 1 at 2.57 and 1 at 2.58 Å)", "S2": "3 Mo (1 at 2.35 and 2 at 2.47 Å) and 3 Li (1 at 2.56, 1 at 2.57 and 1 at 2.61 Å)", "S3": "3 Mo (1 at 2.43, 1 at 2.44 and 1 at 2.63 Å) and 3 Li (1 at 2.52, 1 at 2.55 and 1 at 2.64 Å)", "S4": "3 Li (1 at 2.52, 1 at 2.59 and 1 at 2.63 Å) and 3 Mo (1 at 2.56, 1 at 2.57 and 1 at 2.59 Å)"}, "shortest_distances_of_other_pairs_Å": {"Li–Li": 2.97}, "lowest_mixture_of_other_formulas": [{"formula": "MoS2", "space_group": "P6_3/mmc", "share_of_atoms": 0.375, "formation_energy_eV_per_atom": -0.977, "structure_is_from": "the Materials Project"}, {"formula": "Li2Mo3S4", "space_group": "P1", "share_of_atoms": 0.375, "formation_energy_eV_per_atom": -1.083, "structure_is_from": "the Materials Project"}, {"formula": "Li2S", "space_group": "Fm-3m", "share_of_atoms": 0.25, "formation_energy_eV_per_atom": -1.511, "structure_is_from": "the Materials Project"}], "energy_above_that_mixture_meV_per_atom": 12}, "measured": ["Measured: volume 15.02 Å³/atom (diffraction)."], "notes_on_the_results": {"notes": ["Through its 6 S, each Li shares faces with 2 Mo, edges with 6 Li, and corners with 12 Mo. Through its 6 S, each Mo shares faces with 2 Li, edges with 6 Mo, and corners with 12 Li.", "Learned potentials relaxed some other structures of this formula and put them higher, and DFT didn't calculate them. The nearest is in space group P-3m1, and is estimated to lie about 160 meV per atom higher.", "The relaxed crystal is itself among the listed phases, one from the Materials Project, and the Materials Project or the COD lists a sample in its space group.", "No moments survive from a start with parallel spins.", "The band gap is indirect, from the zone-boundary point k = (0.5, 0, 0) to a point near k = (0.42, 0.54, 0.39). The least direct gap lies at the zone-boundary point k = (0.5, 0, 0). Here k is in the reciprocal axes of the conventional cell."]}, "run_times": {"relaxation_and_ground_state": ["r²SCAN single point, 2 runs (16 atoms): 10 s (48 k-points, spin-polarised) and 10 s (180 k-points) on 16 vCPUs (AMD EPYC).", "r²SCAN relaxation (16 atoms, 48 k-points, 6 steps): 7 s on 16 vCPUs (AMD EPYC).", "r²SCAN single point with band energies, 2 runs (16 atoms, 48 k-points): 11 s (bands at 155 k-points) and 11 s (bands at 51 k-points) on 16 vCPUs.", "r²SCAN single point with band energies (16 atoms, 48 k-points, bands at 15 k-points): 11 s on 4 vCPUs (AMD EPYC).", "Together these used 14 vCPU-minutes."]}}